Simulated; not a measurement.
{"formula": "SrLaON", "space_group": "P4/mmm", "property": "band gap under pressure", "method": {"name": "r²SCAN, from cells of slightly less and more volume with the shape and atoms relaxed, at 0 K", "program": "dft", "known_error": "In our tests of r²SCAN on nine mostly stiff crystals without moments, the gap's dE/d ln V was on average 1.0 eV from the measured one and its dE/dP 7 meV per GPa, though a soft crystal's error per GPa can be many times that."}, "values": {"gap_slope_with_pressure_meV_per_GPa": -38.0, "gap_slope_with_log_volume_eV": 4.26, "least_direct_gap_slope_with_log_volume_eV": 4.21, "hydrostatic_bulk_modulus_GPa": 112}, "structure": {"cell": {"a": 3.692, "c": 5.273}, "sites": [["Sr", "1a", 0, 0, 0], ["La", "1d", 0.5, 0.5, 0.5], ["O", "1c", 0.5, 0.5, 0], ["N", "1b", 0, 0, 0.5]], "relaxed_in": "r²SCAN", "starting_structure": "a calculated one from the Open Quantum Materials Database"}, "ground_state": {"method": "r²SCAN", "program": "dft", "energy_above_hull_meV_per_atom": 41, "band_gap_eV": 0.57, "magnetic_order": "none"}, "notes_on_the_results": {"notes": ["With 2% less and more volume (steps of 0.02 in ln V), and the shape and atoms relaxed, the pressure changes by +2.34 and −2.14 GPa, which is a bulk modulus of 112 GPa. Each 1% of volume changes a by 0.31% and c by 0.38%.", "The r²SCAN gap changes by −88 meV when squeezed and by +83 meV when stretched, so dE/d ln V is 4.26 eV and dE/dP is −38.0 meV per GPa.", "The least direct gap changes by −86 meV when squeezed and by +82 meV when stretched, so its dE/d ln V is 4.21 eV and its dE/dP is −37.6 meV per GPa.", "The remaining notes are on the crystal's structure and ground state.", "At its size, the gap in r²SCAN is typically 20 to 40% too narrow, by our tests, and can be under half the real one."]}, "run_times": {"this_property": ["r²SCAN relaxation in a fixed cell, 5 runs (4 atoms, 490 k-points, 1 step): 11 to 13 s each on 4 vCPUs (Intel Xeon), summing to 62 s.", "r²SCAN single point with band energies, 3 runs (4 atoms, 294 k-points, bands at 40 k-points): 10 to 11 s each on 4 vCPUs (Intel Xeon), summing to 31 s.", "Together these used 6.2 vCPU-minutes."]}}